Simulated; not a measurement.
{"formula": "MgSnF6", "space_group": "P312", "property": "band gap", "method": {"name": "HSE06, without phonons or spin–orbit coupling, but for the values that name the coupling", "program": "dft"}, "notes": ["The change that spin–orbit coupling makes to the gap is from HSE06 made self-consistent with it."], "caution": "The crystal's structure or ground state is in some doubt; see the notes after the results.", "values": {"band_gap_eV": 7.6, "gap_type": "indirect", "valence_top_at": "A", "conduction_bottom_at": "Γ", "least_direct_gap_eV": 7.72, "least_direct_gap_at": "Γ", "band_gap_with_spin_orbit_eV": 7.59, "least_direct_gap_with_spin_orbit_eV": 7.71}, "structure": {"cell": {"a": 4.941, "c": 4.707}, "sites": [["Mg", "1a", 0, 0, 0], ["Sn", "1d", "1/3", "2/3", 0.5], ["F", "6l", 0.0217, 0.3343, 0.2522]], "relaxed_in": "r²SCAN", "starting_structure": "a calculated one from the Alexandria database"}, "ground_state": {"method": "r²SCAN", "program": "dft", "energy_above_hull_meV_per_atom": 17, "band_gap_eV": 6.13, "band_gap_with_spin_orbit_eV": 6.12, "magnetic_order": "none"}, "notes_on_the_results": {"notes": ["The remaining notes are on the crystal's structure and ground state.", "The crystal lies 17 meV per atom above another structure of this formula, one from the Materials Project in space group R-3."], "on_the_method": {"known_error": "In our tests on 19 halides to which it gave over 6 eV, HSE06 was 2 eV narrower than the measured gap on average."}}, "run_times": {"this_property": ["HSE06 single point with band energies (8 atoms, 4×4×4 k-mesh, bands at 2 k-points): 15 s on 16 vCPUs (AMD EPYC).", "HSE06 single point (8 atoms, 4×4×4 k-mesh): 9 s on 16 vCPUs (AMD EPYC).", "HSE06+SOC single point (8 atoms, 4×4×4 k-mesh): 29 s on 16 vCPUs (Intel Xeon).", "Together these used 14 vCPU-minutes."]}}